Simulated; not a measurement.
{"formula": "LiTcO4·3H2O", "space_group": "P6_3mc", "property": "Bader charges", "method": {"name": "r²SCAN+rVV10, with Bader's analysis of the density", "program": "our DFT code", "known_error": "In our tests on over 100 crystals, our DFT code's and VASP's mean charges of an element differed by 0.01 e in the median, and by about 0.3 e at most, in perchlorates, where our DFT code's match a calculation with all the electrons."}, "notes": ["Sites are numbered by element in the order of the structure's list, and are given only where an element's atoms differ by 0.05 e or more.", "A Bader charge is not an oxidation state: in a salt it's usually smaller, and in an alloy it also counts how the atoms share the space.", "Our own script averages the atoms' charges, and gives any maximum of the density on a bond between two like atoms of a non-metal or metalloid to those atoms.", "The remaining notes are on the crystal's structure and ground state.", "The gap in r²SCAN+rVV10 is typically 20 to 30% too narrow, by our tests."], "values": {"mean_charges_e": {"Li": 0.91, "Tc": 2.59, "O": -1.03, "H": 0.62}, "charges_of_unlike_sites_e": {"O1": -0.82, "O2": -1.27, "O3": -0.87}, "mean_basin_volumes_Å3": {"Li": 3.0, "Tc": 11.1, "O": 16.3, "H": 1.9}}, "structure": {"cell": {"a": 7.782, "c": 5.3}, "sites": [["Li", "2a", 0, 0, 0], ["Tc", "2b", "1/3", "2/3", 0.2021], ["O", "2b", "1/3", "2/3", 0.8808], ["O", "6c", 0.1216, 0.8784, 0.7498], ["O", "6c", 0.454, 0.546, 0.3062], ["H", "12d", 0.0667, 0.3314, 0.7543]], "relaxed_in": "r²SCAN+rVV10", "starting_structure": "a calculated one from the Materials Project"}, "ground_state": {"method": "r²SCAN+rVV10", "program": "our DFT code", "energy_above_hull_meV_per_atom": 0, "magnetic_order": "none"}, "run_times": {"this_property": ["Our DFT code, r²SCAN+rVV10 single point with Bader charges (30 atoms, 175 k-points): 14 s on 16 vCPUs (AMD EPYC)."]}}